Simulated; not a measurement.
{"formula": "Zr7Co2Pt2", "space_group": "Imm2", "property": "electric field gradients and quadrupole couplings", "method": {"name": "r²SCAN", "program": "dft", "known_error": "These runs use's own PAW data, which differ from the ground state's."}, "notes": ["The gradients are for atoms at rest. Vzz is the tensor's principal value of largest size. A coupling is the size of eQVzz/h, for the isotope's tabulated quadrupole moment Q (Stone, IAEA, INDC(NDS)-0833, 2021). A site's number counts its element's sites in the structure's order.", "Spin–orbit coupling is left out, which can move the gradients at and beside Pt. In our tests it moved some heavy elements' by next to nothing, and Bi's in Bi₂Se₃ by over half.", "The remaining notes are on the crystal's structure and ground state.", "r²SCAN puts the magnetic metals Cr, Fe and Co too low in energy beside many of their compounds, so one that has been made can seem unstable, most of all where that element is among its competing phases."], "caution": "Some of these results are doubtful; see the notes after them.", "values": {"sites": {"Zr1": {"Vzz_1e21_V_per_m2": -3.79, "asymmetry": 0.3, "isotope": "91Zr", "quadrupole_coupling_size_MHz": 16.1, "highest_NQR_line_MHz": 4.76}, "Zr2": {"Vzz_1e21_V_per_m2": -3.46, "asymmetry": 0.69, "isotope": "91Zr", "quadrupole_coupling_size_MHz": 14.7, "highest_NQR_line_MHz": 4.1}, "Zr3": {"Vzz_1e21_V_per_m2": -4.73, "asymmetry": 0.45, "isotope": "91Zr", "quadrupole_coupling_size_MHz": 20.1, "highest_NQR_line_MHz": 5.82}, "Zr4": {"Vzz_1e21_V_per_m2": 6.79, "asymmetry": 0.18, "isotope": "91Zr", "quadrupole_coupling_size_MHz": 28.9, "highest_NQR_line_MHz": 8.62}, "Co": {"Vzz_1e21_V_per_m2": 5.93, "asymmetry": 0.43, "isotope": "59Co", "quadrupole_coupling_size_MHz": 60.2, "highest_NQR_line_MHz": 12.6}, "Pt1": {"Vzz_1e21_V_per_m2": -22.4, "asymmetry": 0.82, "Vzz_axis": "along c"}, "Pt2": {"Vzz_1e21_V_per_m2": -30.6, "asymmetry": 0.48, "Vzz_axis": "along b"}}}, "structure": {"cell": {"a": 3.378, "b": 13.994, "c": 9.147}, "sites": [["Zr", "2a", 0, 0, 0], ["Zr", "4d", 0, 0.124, 0.3983], ["Zr", "4d", 0, 0.3085, 0.6143], ["Zr", "4d", 0, 0.3705, 0.262], ["Co", "4d", 0, 0.2317, 0.9212], ["Pt", "2a", 0, 0, 0.6374], ["Pt", "2b", 0, 0.5, 0.7426]], "relaxed_in": "r²SCAN", "starting_structure": "a calculated one from the Alexandria database"}, "ground_state": {"method": "r²SCAN", "program": "dft", "energy_above_hull_meV_per_atom": 98, "magnetic_order": "none"}, "notes_on_the_results": {"notes": ["By Löwdin's projections in the DFT code, Pt1's d orbitals hold 8.90 electrons, and dxy + dx²−y² − (dxz + dyz)/2 − dz² is +0.02, with z along the axis of Vzz; Pt2's d orbitals hold 8.91 electrons, and dxy + dx²−y² − (dxz + dyz)/2 − dz² is +0.04, with z along the axis of Vzz. These counts move charge from anions to cations, so they compare only between sites with like neighbours, and to about 0.03 electron. A positive imbalance makes Vzz more positive, but uneven p orbitals, which aren't counted, often outweigh it.", "The gradient at Pt1 and Pt2 is what is left of large parts that cancel.", "At Zr1, Zr2, Zr3, Zr4 and Co, a coarser mesh of k-points may change the gradient by up to a quarter, or by 0.04 × 10²¹ V/m² where it is small.", "We haven't compared a gradient at Pt1 and Pt2 with measurement, so the known error doesn't cover it.", "Where the asymmetry is near 1, Vzz's sign and axis say little."]}, "run_times": {"this_property": ["r²SCAN single point with electric field gradients (11 atoms, 900 k-points): 3.0 min on 4 vCPUs (Intel Xeon).", "r²SCAN single point with electric field gradients on a coarser k-mesh as a check (11 atoms, 432 k-points): 2.4 min on 4 vCPUs (Intel Xeon).", "r²SCAN single point (11 atoms, 432 k-points): 82 s on 4 vCPUs (AMD EPYC).", "Together these used 27 vCPU-minutes."]}}